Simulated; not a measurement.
{"formula": "InS", "space_group": "Pnnm", "property": "barrier to an ion's migration", "of": {"ion": "S", "charge": -2, "mechanism": "vacancy", "path": "the easiest"}, "method": {"name": "r²SCAN in a supercell, on paths from nudged elastic bands in the learned potential PET-MAD", "program": "The DFT code, with UPET 0.3.1 and ASE 3.30 for the paths", "known_error": "For doubly charged ions in crystals without moments we have compared only four barriers with measurements, which plain r²SCAN missed by 0.1 to 0.3 eV, three of them too low."}, "notes": ["The barrier is the least energy, above the lowest form of one isolated vacancy, at which the hops that were found join into an endless path. The energy to make the vacancy, its binding to other defects, and zero-point motion are left out.", "The supercell has 64 atoms and repeats every 12.3 Å, with the crystal's lattice held. The vacancy is made by removing S²⁻, against a uniform background charge, so no polaron goes with it.", "The potential's own figures come from structures that the learned potential PET-MAD relaxed and DFT didn't. The potential was trained on r²SCAN, and has no notion of charge.", "Within one search, any second potential only recalculates the energies, with no atom moved, and its figures aren't given here.", "The search follows a limited number of forms and hops, and can miss a lower path.", "Fixed settings of the search for hops, unless a run says otherwise: BFGS relaxes the defect's forms to 0.015 eV/Å or for 150 steps, whichever comes first. Each hop is first relaxed halfway along, in up to 5 of the roomiest ways past the atoms in between. Only hops that may bear on a barrier, and a few more, get a band, by one of those ways. Another way gets one only if its middle lies below that band's top, so a lower way can be missed. A band starts with 5 to 9 images between its ends, and has springs of 1 eV/Å² and the improved tangent. FIRE moves it to 0.3 eV/Å or for 25 steps, and then, with its top image climbing and looser limits for the others, to 0.04 eV/Å or for 80 steps. A band that passes a resting place is split there. A top image that hasn't settled is then moved on its own, by BFGS. A hop is given up if its ends relax to other places, if over 0.12 eV/Å is left on its top image, or if an atom jumps over 2.2 Å between images. In a larger cell BFGS relaxes each form and saddle to 0.01 eV/Å or for 110 steps, with a saddle kept from moving along its unstable mode, or along its band if none is found. It counts as lost there if its fastest atom's distance to one of its 4 nearest neighbours changes by over 0.3 Å. Any band still running 120 minutes into the search is stopped, and so is any relaxation at 180 minutes.", "Fixed settings of the denser bands in PET-MAD: up to 12 hops that still have no saddle, and may decide the easiest path or the barrier that was asked for, get such bands from two starts, and keep the lower. Those have 7 to 35 images between their ends, whatever number the run has set, and springs of 5 eV/Å². FIRE moves them whole for up to 250 steps, and only then do their top images climb, by BFGS. They are given up 220 minutes into the search, and in this potential the search's other two limits on time are 180 minutes longer than usual.", "Fixed settings of DFT's correction of a hop: it takes up to 10 quasi-Newton steps, which start from the potential's force constants and move no atom over 0.2 Å. They end once the next is predicted to change the energy by under 0.02 eV, or 0.06 after the last that is allowed, and that change is added. A saddle whose first forces reach 0.15 eV/Å (rms) is also tested by a step off it, if any step is left.", "The remaining notes are on the crystal's structure and ground state.", "The gap in r²SCAN is typically 20 to 30% too narrow, by our tests."], "caution": "Some of these results are doubtful; see the notes after them.", "values": {"barrier_eV": 0.62, "path_crosses_the_crystal": "in the ac plane", "hops_calculated_in_DFT": [{"between": "two S sites", "length_Å": 3.68, "saddle_above_the_lowest_form_eV": 0.62}], "neighbours_of_the_moving_ion": {"at_the_limiting_saddle": "3 In at 2.45 to 2.71 Å and 2 S at 3.23 to 3.56 Å", "nearest_other_atom_there": "In at 3.43 Å", "nearest_In_there_had_they_not_moved": "2.10 to 2.87 Å", "nearest_In_when_it_is_on_its_lattice_site": "3 at 2.53 to 2.56 Å"}, "by_the_learned_potential_alone": {"barrier_without_size_correction_eV": null, "energies_along_the_limiting_hop_without_size_correction_eV": [0.01, 0.59, 0.65, 0.91, 0.75, 0.51, 0.33, 0.61, 0.3, 0.18, 0.0], "limiting_hop_bows_by_Å": 0.4}}, "structure": {"cell": {"a": 4.706, "b": 10.657, "c": 3.964}, "sites": [["In", "4g", 0.124, 0.1194, 0], ["S", "4g", 0.042, 0.6552, 0]], "relaxed_in": "r²SCAN", "starting_structure": "a calculated one from the Materials Project"}, "ground_state": {"method": "r²SCAN", "program": "dft", "energy_above_hull_meV_per_atom": 0, "magnetic_order": "none"}, "notes_on_the_results": {"notes": ["The barrier isn't corrected for the strain between the defect and its periodic copies, which is often worth 0.1 eV. The potential's correction, from a cell of 320 atoms (21.3 Å), wasn't applied, since the potential misses r²SCAN's energy for a form or saddle here by over 0.2 eV. With the larger cell's energies, the potential's own barrier would go from 0.91 to 0.60 eV. No elastic band was run there, and its forms and saddles were only relaxed again, so one of them may have turned into another. By a sum over point charges, the charge's interaction with its copies makes the barrier too high by about 0.5 eV divided by the static permittivity, which wasn't calculated.", "In the potential, and before any correction for the cell's size, the limiting hop has a resting place on the way, 0.58 eV below the saddle.", "On the potential's vacancy and saddle, r²SCAN found forces of 0.14 eV/Å (rms). Relaxing them in r²SCAN moved atoms by up to 1.20 Å. That took 8 steps for the vacancy and 1 step for the saddle.", "Of 5 candidate hops, the potential has a finished band for 4. With no correction for the cell's size, it has the limiting hop's top at 0.91 eV. The lowest hops that this calculation left to the potential are one of 3.96 Å along c, with its top at 1.43 eV; one of 3.33 Å in the ab plane, at 1.46 eV; one of 4.71 Å along a, at 2.78 eV. Those with no finished band include one of 5.18 Å, whose roughly relaxed middle lies at 3.51 eV.", "The limiting hop has another hump, at 0.61 eV in the potential, which DFT didn't calculate, so the barrier may be higher.", "Joining hops into one network in all three directions takes 1.29 eV, by a calculation that rests partly on structures which only the potential relaxed.", "The potential's own barrier has no value, since the top of a hop that may decide the barrier changes from 0.91 to 0.60 eV between supercells of 64 and 320 atoms. Taken as they stand, its energies give 0.91 eV in this supercell.", "The remaining notes are on the crystal's structure and ground state.", "The crystal's relaxation began in space group P2_1/c with 8 atoms in the primitive cell, and ended within 0.03 Å of the higher symmetry of space group Pnnm."]}, "run_times": {"this_property": ["The learned potential PET-MAD, relaxations and nudged elastic bands for a vacancy's hops, then single points of the smaller cell in PET-OMat (63 atoms, at least 4 paths, minima and saddles relaxed again with 319 atoms): 3.6 min on 16 vCPUs (AMD EPYC).", "The learned potential PET-MAD, finite-difference Hessian to precondition DFT's steps, 2 runs (63 atoms): 58 to 60 s each on 4 vCPUs (AMD EPYC).", "r²SCAN single point, 11 runs (63 atoms, 1 k-point, charged cell): 32 to 50 s each on 4 vCPUs (Intel Xeon), summing to 7.4 min.", "Together these used 95 vCPU-minutes."]}}